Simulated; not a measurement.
{"formula": "Fe7Ti5O18", "space_group": "P1", "property": "effective masses", "method": {"name": "r²SCAN+U without spin–orbit coupling or phonons, as the bare bands' conductivity masses, averaged over each edge's carriers at 300 K", "program": "The DFT code and BoltzTraP2 26.3.1"}, "notes": ["A carrier's mass is the harmonic mean over directions.", "The distance to the next band is the least at one k-point, among the states within 0.1 eV of the edge.", "A density-of-states mass is that of one band with both spins which would hold as many carriers.", "The moments are held in their order, which a real crystal may have lost at 300 K. Another order, even of nearly the same energy, can halve or double a heavy mass.", "Values are capped at 50 mₑ. A heavier mass is only rough, and the interpolation's noise can make it far too light.", "These masses can depend strongly on the U, and with the same U two codes differed by a quarter in one of our tests. Real carriers in such a crystal may hop as small polarons, which are left out.", "Coordinates of k are in the reciprocal axes of the conventional cell.", "The remaining notes are on the crystal's structure and ground state.", "In our tests on oxides, the gap in r²SCAN with a U missed measured ones by 0.5 eV on average, and was about as often too wide as too narrow.", "r²SCAN+U can choose the wrong magnetic order, or give one to a crystal that really has none."], "caution": "Some of these results are doubtful; see the notes after them.", "values": {"electron_mass_mₑ": 48, "electron_masses_by_direction_mₑ": {"along b": 20, "at 21° from the normal to the ab plane": "over 50", "normal to the bc plane": "over 50"}, "electron_density_of_states_mass_mₑ": 13, "effective_density_of_conduction_states_at_300_K_per_cm3": 1.2e+21, "conduction_bottom_at": "zone-boundary point k = (0, 0.5, 0)", "distance_to_the_next_conduction_band_of_its_spin_eV": 0.03, "distance_to_the_conduction_bottom_of_the_other_spin_eV": 0.54, "hole_mass_mₑ": 13, "hole_masses_by_direction_mₑ": {"at 19° from a": 7.5, "at 8° from [111]": 14, "at 16° from [01−1]": 33}, "hole_density_of_states_mass_mₑ": 5.8, "effective_density_of_valence_states_at_300_K_per_cm3": 3.5e+20, "valence_top_at": "zone-boundary point k = (0.5, 0.5, −0.5)", "distance_to_the_next_valence_band_of_its_spin_eV": 0.0, "distance_to_the_valence_top_of_the_other_spin_eV": 1.09}, "structure": {"cell": {"a": 5.544, "b": 7.494, "c": 8.835, "alpha": 112.75, "beta": 105.99, "gamma": 96.18}, "sites": [["Fe", "1a", 0, 0, 0], ["Fe", "1a", -0.0015, 0.5089, 0.0079], ["Fe", "1a", 0.2341, 0.8812, 0.3364], ["Fe", "1a", 0.3256, 0.833, 0.6626], ["Fe", "1a", 0.5762, 0.2083, 0.0042], ["Fe", "1a", 0.6563, 0.1744, 0.3355], ["Fe", "1a", 0.9024, 0.5516, 0.6688], ["Ti", "1a", 0.2337, 0.3718, 0.3346], ["Ti", "1a", 0.3235, 0.3404, 0.673], ["Ti", "1a", 0.5821, 0.7189, 0.0042], ["Ti", "1a", 0.6517, 0.6736, 0.3346], ["Ti", "1a", 0.9083, 0.0499, 0.6703], ["O", "1a", -0.0145, 0.3146, 0.1146], ["O", "1a", 0.0065, 0.3274, 0.7558], ["O", "1a", 0.0247, 0.3436, 0.46], ["O", "1a", 0.2208, 0.0431, 0.8725], ["O", "1a", 0.2103, 0.0631, 0.5786], ["O", "1a", 0.2525, 0.0857, 0.2309], ["O", "1a", 0.3331, 0.6388, 0.7851], ["O", "1a", 0.3482, 0.6535, 0.428], ["O", "1a", 0.3783, 0.6852, 0.1357], ["O", "1a", 0.5487, 0.3905, 0.232], ["O", "1a", 0.5215, 0.374, 0.5417], ["O", "1a", 0.5628, 0.3994, 0.8952], ["O", "1a", 0.6548, 0.9749, 0.4516], ["O", "1a", 0.6765, 0.9967, 0.0911], ["O", "1a", 0.7055, 0.0195, 0.8024], ["O", "1a", 0.8684, 0.7141, 0.2156], ["O", "1a", 0.8852, 0.7145, 0.9168], ["O", "1a", 0.8978, 0.7432, 0.559]], "relaxed_in": "r²SCAN+U (U = 2.5 eV on Fe and 1.4 eV on Ti)", "starting_structure": "a calculated one from the Materials Project"}, "ground_state": {"method": "r²SCAN+U", "program": "dft", "energy_above_hull_meV_per_atom": 11, "magnetic_order": "ferrimagnetic"}, "notes_on_the_results": {"notes": ["Electrons, whose edge lies at the zone-boundary point k = (0, 0.5, 0): 19.6 mₑ along b, 120 at 21° from the normal to the ab plane and 270 normal to the bc plane, with a harmonic mean of 47.7. Their density-of-states mass, that of one band with both spins which would hold as many carriers as all their valleys do, is 12.9 mₑ. At the edge's own wavevector, the next band of its spin lies 0.13 eV higher. Among the states within 0.1 eV of the edge, that vertical distance falls to about 0.03 eV. The other spin's edge lies about 0.54 eV higher."], "on_the_method": {"known_error": "We have no test on magnets or on bands as narrow as its electrons' and holes', whose masses depend strongly on the functional and the U, and whose real carriers often hop as small polarons."}}, "run_times": {"this_property": ["r²SCAN+U single point with band energies, 6 runs (30 atoms, 140 k-points, spin-polarised): from 2.2 min (bands at 101 k-points) to 3.5 min (bands at 160 k-points) on 16 vCPUs (AMD EPYC), summing to 18 min.", "BoltzTraP2, band interpolation and Boltzmann transport (30 atoms, 8 bands, 192 irreducible k-points): 6 s on 4 vCPUs (AMD EPYC).", "Together these used 4.7 vCPU-hours."]}}